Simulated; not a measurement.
{"formula": "RbY2InSe4", "space_group": "P-6m2", "property": "band gap under pressure", "method": {"name": "r²SCAN+rVV10, from cells of slightly less and more volume with the shape and atoms relaxed, at 0 K", "program": "dft", "known_error": "In our tests of r²SCAN on nine mostly stiff crystals without moments, the gap's dE/d ln V was on average 1.0 eV from the measured one and its dE/dP 7 meV per GPa, though a soft crystal's error per GPa can be many times that."}, "notes": ["The remaining notes are on the crystal's structure and ground state.", "The gap in r²SCAN+rVV10 is typically 20 to 30% too narrow, by our tests."], "structure": {"cell": {"a": 4.146, "c": 15.624}, "sites": [["Rb", "1a", 0, 0, 0], ["Y", "2h", "1/3", "2/3", 0.2549], ["In", "1f", "2/3", "1/3", 0.5], ["Se", "2g", 0, 0, 0.357], ["Se", "2i", "2/3", "1/3", 0.1536]], "relaxed_in": "r²SCAN+rVV10", "starting_structure": "a calculated one from the Open Quantum Materials Database"}, "values": {"gap_slope_with_pressure_meV_per_GPa": -114, "gap_slope_with_log_volume_eV": 4.78, "least_direct_gap_slope_with_log_volume_eV": 4.58, "hydrostatic_bulk_modulus_GPa": 42.1}, "ground_state": {"method": "r²SCAN+rVV10", "program": "dft", "energy_above_hull_meV_per_atom": 20, "band_gap_eV": 1.56, "magnetic_order": "none"}, "notes_on_the_results": {"notes": ["With 2% less and more volume (steps of 0.02 in ln V), and the shape and atoms relaxed, the pressure changes by +0.88 and −0.81 GPa, which is a bulk modulus of 42.1 GPa. Each 1% of volume changes a by 0.34% and c by 0.32%.", "The r²SCAN+rVV10 gap changes by −98 meV when squeezed and by +94 meV when stretched, so dE/d ln V is 4.78 eV and dE/dP is −113.5 meV per GPa.", "The least direct gap changes by −94 meV when squeezed and by +90 meV when stretched, so its dE/d ln V is 4.58 eV and its dE/dP is −108.8 meV per GPa."]}, "run_times": {"this_property": ["r²SCAN+rVV10 relaxation in a fixed cell, 5 runs (8 atoms, 243 k-points): from 10 s to 24 s (both of those: 1 step) on 16 vCPUs (Intel Xeon), summing to 78 s.", "r²SCAN+rVV10 single point with band energies, 3 runs (8 atoms, 72 k-points, bands at 28 k-points): 17 s each on 4 vCPUs (Intel Xeon), summing to 51 s.", "Together these used 24 vCPU-minutes."]}}